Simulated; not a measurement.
{"formula": "Au8Zn2Al3", "space_group": "Cmmm", "property": "optical response and colour of a metal", "method": {"name": "r²SCAN", "program": "dft", "known_error": "In our tests on 21 metals, its reflectance near 633 nm missed the measured one by 4 percentage points in the median, but by 19 to 28 in copper, TiN and AuAl₂, and in an earlier test by 38 in VN."}, "notes": ["The spectrum is that of independent particles, without local fields or spin–orbit coupling. The free electrons' damping isn't calculated, but taken as 0.1 eV. The transitions between bands are smeared by 0.1 eV, and their lifetimes, which would smooth peaks and dips, are left out.", "A reflectance is a flat surface's at normal incidence, and the colour is that of its mirror reflection in daylight. They and ε are means over polarisations. The film is free-standing and has that mean ε, and the sunlight is AM1.5G. The sphere is far smaller than the wavelength, and a value for a range is a mean over photon energy.", "r²SCAN puts the filled d bands of Au too high, so any transitions from them begin too low, in a true metal by some tenths of an eV.", "The lowest plasmon is taken as the first energy at which ε₁ rises through zero with an ε₂ under 2, or under 5 if that zero is sharp."], "structure": {"cell": {"a": 7.872, "b": 13.048, "c": 4.442}, "sites": [["Au", "4i", 0, 0.1574, 0], ["Au", "4i", 0, 0.3837, 0], ["Au", "8q", 0.2216, 0.1133, 0.5], ["Zn", "4j", 0, 0.2686, 0.5], ["Al", "2c", 0.5, 0, 0.5], ["Al", "4g", 0.2084, 0, 0]], "relaxed_in": "r²SCAN", "starting_structure": "a calculated one from the Alexandria database"}, "values": {"unscreened_plasma_energy_of_free_electrons_eV": 6.83, "least_unscreened_plasma_energy_over_polarisations_eV": 6.17, "polarisation_of_plasmon_and_onset": "along c", "lowest_plasmon_eV": null, "interband_onset_eV": null, "reflectance_percent": {"450 nm": 73, "550 nm": 79, "633 nm": 82, "650 nm": 82}, "permittivity_at_633_nm": {"ε1": -23, "ε2": 14}, "interband_ε2": {"0.5 eV": 110, "0.75 eV": 75, "1 eV": 60, "1.25 eV": 37, "1.5 eV": 22, "2 eV": 12, "3 eV": 5.6, "5 eV": 3.9}, "plasmonic_quality_−ε1/ε2_at_633_nm": 1.7, "colour_CIELAB": {"L*": 91, "a*": 0, "b*": 5, "C*": 5}, "sunlight_absorbed_by_an_opaque_piece_percent": 18, "daylight_through_a_10_nm_film_percent": 27, "width_of_hyperbolic_range_eV": 0.0, "absorption_of_a_small_sphere_in_water_um2_per_um3": {"400 to 700 nm": 15, "700 to 1350 nm": 1.8}, "mean_interband_ε2_from_800_to_2500_nm": 58}, "ground_state": {"method": "r²SCAN", "program": "dft", "energy_above_hull_meV_per_atom": 52, "magnetic_order": "none"}, "notes_on_the_results": {"notes": ["The free electrons' plasma energy is 6.83 eV (6.2 along a, 6.2 along b and 8.0 along c). The plasmon is given for light polarised along c, where the crystal conducts best. That polarisation's ε₁ first rises through zero at 8.14 eV, but with an ε₂ of 2.8 that is too damped to count as a plasmon. With such a loss a zero counts only if its width is under a fifth of its energy, and this one's width is more than that energy. That polarisation has no plasmon up to 21 eV.", "For light polarised along c, the ε₂ of the transitions between bands is already over 1 at 0.3 eV, the lowest energy that is looked at, so no onset is given.", "At 633 nm, depending on the polarisation, it reflects 87% along a, 79% along b and 80% along c, a contrast of 8 points.", "The absorption of a small sphere of it in water has no strong, clear peak between 0.5 and 5 eV, but rises to 102 μm² per μm³ by 5 eV. The sphere's plasmon needs ε₁ near −3.5 and a small ε₂.", "From 6.96 eV to 8 eV, the highest that is looked at, ε₁ is negative for one polarisation and positive for another, and that is the widest of several such stretches. But to count as hyperbolic it has to be larger in size than ε₂ in both, and no such range is 0.05 eV wide. Within that stretch it comes nearest at 7.57 eV, where ε is 0.21 + 2.8i along a, −0.23 + 3.1i along b and −0.18 + 3.0i along c."]}, "run_times": {"this_property": ["r²SCAN single point with independent-particle optics (13 atoms, 288 k-points, 72-point k-mesh for the optics, 164 bands, k·p interpolation between the k-points): 2.5 min on 4 vCPUs (Intel Xeon)."]}}